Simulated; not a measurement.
{"formula": "CrSn2", "space_group": "Fddd", "property": "electric field gradients and quadrupole couplings", "method": {"name": "r²SCAN", "program": "dft", "known_error": "In our tests on 74 crystals, none a known magnet or with a U, 83 quadrupole couplings lay typically 10% from the measured ones, but small ones can be far off, and in four salts with nearly degenerate d orbitals Fe's Mössbauer splittings were mostly 1.6 to 3 times too large."}, "notes": ["The gradients are for atoms at rest. Vzz is the tensor's principal value of largest size. A coupling is the size of eQVzz/h, for the isotope's tabulated quadrupole moment Q (Stone, IAEA, INDC(NDS)-0833, 2021). A site's number counts its element's sites in the structure's order.", "Spin–orbit coupling is left out, which can move the gradients at and beside Sn. In our tests it moved some heavy elements' by next to nothing, and Bi's in Bi₂Se₃ by over half.", "The gradients are those of the magnetic state, whose order, uneven filling of the orbitals or slight distortion can give a site a gradient or an asymmetry that the structure's symmetry forbids. Where it makes a site's atoms differ, the largest is given. An NQR line leaves out the hyperfine field of that order, which would split it.", "The remaining notes are on the crystal's structure and ground state.", "A real form can lie above another if it is made at high pressure or temperature. DFT can also misrank two forms, as r²SCAN puts rutile above anatase, and hcp Co above bcc.", "r²SCAN puts the magnetic metals Cr, Fe and Co too low in energy beside many of their compounds, so one that has been made can seem unstable, most of all where that element is among its competing phases. r²SCAN puts grey tin, the reference for Sn, about 0.1 eV per atom too far below white tin, the metal (against the real difference in Mehl et al., arXiv:2010.07168). So a metal's formation energy can be about 0.1 eV too high for each Sn atom, as our fit to measured intermetallics also finds, with a wide scatter. That changes its energy above the hull only where elemental Sn is a competing phase.", "r²SCAN can give a metal moments that are too large, or that the real one lacks, and can choose the wrong order.", "r²SCAN's large moments on Cr made several metals' volumes over 5% too large in our tests."], "caution": "Some of these results are doubtful; see the notes after them.", "values": {"sites": {"Cr": {"Vzz_1e21_V_per_m2": -2.41, "asymmetry": 0.32, "Vzz_axis": "towards a neighbouring Cr", "isotope": "53Cr", "quadrupole_coupling_size_MHz": 8.73, "highest_NQR_line_MHz": 4.44}, "Sn1": {"Vzz_1e21_V_per_m2": -19.3, "asymmetry": 0.49}, "Sn2": {"Vzz_1e21_V_per_m2": -13.9, "asymmetry": 0.37}}}, "structure": {"origin_choice": 2, "cell": {"a": 5.62, "b": 9.803, "c": 18.782}, "sites": [["Cr", "16g", 0.125, 0.125, 0.2527], ["Sn", "16f", 0.125, 0.2907, 0.125], ["Sn", "16g", 0.125, 0.125, 0.5418]], "relaxed_in": "r²SCAN", "starting_structure": "a measured one from the Crystallography Open Database"}, "ground_state": {"method": "r²SCAN", "program": "dft", "energy_above_hull_meV_per_atom": 119, "magnetic_order": "antiferromagnetic"}, "notes_on_the_results": {"notes": ["By Löwdin's projections, Cr's d orbitals hold 5.08 electrons, and dxy + dx²−y² − (dxz + dyz)/2 − dz² is −0.05, with z along the axis of Vzz. These counts move charge from anions to cations, so they compare only between sites with like neighbours, and to about 0.03 electron. A positive imbalance makes Vzz more positive, but uneven p orbitals, which aren't counted, often outweigh it.", "At Sn1 and Sn2, a coarser mesh of k-points may change the gradient by up to a quarter, or by 0.04 × 10²¹ V/m² where it is small.", "The remaining notes are on the crystal's structure and ground state.", "Its volume ends 10% larger than in the measured structure from which it began, which is beyond the usual error.", "Another structure of this formula, one built by analogy in space group I4/mcm, lies 41 meV per atom below the crystal.", "In its magnetic order, a distortion strains the crystal by up to 0.9% and shifts atoms by up to 0.09 Å, which is averaged out in the structure that is given."]}, "run_times": {"this_property": ["r²SCAN single point with electric field gradients, 2 runs (24 atoms, spin-polarised): 1.7 min (180 k-points) and 3.1 min (360 k-points) on 16 vCPUs (AMD EPYC).", "r²SCAN single point (24 atoms, 180 k-points, spin-polarised): 1.9 min on 16 vCPUs (AMD EPYC).", "Together these used 1.8 vCPU-hours."]}}